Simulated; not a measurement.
{"formula": "LaPt2Al", "space_group": "P6_3/mmc", "property": "electric field gradients and quadrupole couplings", "method": {"name": "r²SCAN", "program": "dft", "known_error": "These runs use's own PAW data, which differ from the ground state's."}, "notes": ["The gradients are for atoms at rest. Vzz is the tensor's principal value of largest size. A coupling is the size of eQVzz/h, for the isotope's tabulated quadrupole moment Q (Stone, IAEA, INDC(NDS)-0833, 2021).", "Spin–orbit coupling is left out, which can move the gradients at and beside Pt. In our tests it moved some heavy elements' by next to nothing, and Bi's in Bi₂Se₃ by over half.", "We haven't compared a gradient at Pt with measurement, so the known error doesn't cover it."], "caution": "Some of these results are doubtful; see the notes after them.", "values": {"sites": {"La": {"Vzz_1e21_V_per_m2": -11.2, "asymmetry": 0.0, "isotope": "139La", "quadrupole_coupling_size_MHz": 55.7, "highest_NQR_line_MHz": 11.9}, "Pt": {"Vzz_1e21_V_per_m2": 18.8, "asymmetry": 0.0, "Vzz_axis": "along c"}, "Al": {"Vzz_1e21_V_per_m2": 3.15, "asymmetry": 0.0, "isotope": "27Al", "quadrupole_coupling_size_MHz": 11.2, "highest_NQR_line_MHz": 3.35}}}, "structure": {"cell": {"a": 4.353, "c": 10.157}, "sites": [["La", "2c", "1/3", "2/3", 0.25], ["Pt", "4f", "1/3", "2/3", 0.5649], ["Al", "2a", 0, 0, 0]], "relaxed_in": "r²SCAN", "starting_structure": "a calculated one from the Alexandria database"}, "ground_state": {"method": "r²SCAN", "program": "dft", "energy_above_hull_meV_per_atom": 35, "magnetic_order": "none"}, "notes_on_the_results": {"notes": ["By Löwdin's projections in the DFT code, Pt's d orbitals hold 9.06 electrons, and dxy + dx²−y² − (dxz + dyz)/2 − dz² is −0.08, with z along the axis of Vzz. These counts move charge from anions to cations, so they compare only between sites with like neighbours, and to about 0.03 electron. A positive imbalance makes Vzz more positive, but uneven p orbitals, which aren't counted, often outweigh it.", "The gradient at Pt is what is left of large parts that cancel.", "At La and Al, a coarser mesh of k-points may change the gradient by up to a quarter, or by 0.04 × 10²¹ V/m² where it is small.", "The remaining notes are on the crystal's structure and ground state.", "The crystal lies 35 meV per atom above another structure of this formula, one from OQMD in space group Pnma."]}, "run_times": {"this_property": ["r²SCAN single point with electric field gradients (8 atoms, 2,888 k-points): 34 s on 4 vCPUs (Intel Xeon).", "r²SCAN single point with electric field gradients on a coarser k-mesh as a check (8 atoms, 1,575 k-points): 24 s on 4 vCPUs (Intel Xeon).", "r²SCAN single point (8 atoms, 720 k-points): 19 s on 4 vCPUs (Intel Xeon).", "Together these used 5.1 vCPU-minutes."]}}